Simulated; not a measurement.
{"series": "Core levels after adsorption of the hydrides of Si, P, S and Cl on AlN(0001), with three F for every four top Al atoms", "what_changes": "the element", "about": "These values are gathered from the members' own records, and the series may have further members that aren't given here. A pair of members is compared in the methods that have both. The methods disagree on it if two put it in opposite orders, each by more than any stated margin, and it's otherwise too close to tell if one is within that margin. Signs are counted likewise. A percentage is null where the mean size is within the margin. Agreement between methods doesn't show that they're right.", "quantities": [{"quantity": "shift of the named atom's line from the free molecule's, in eV", "methods_and_checks": ["Plane-wave PAW DFT in VASP 6.6.1, as the difference of total energies with and without a core hole, corrected on a surface for the hole's periodic images. Each functional takes the same structure, which r²SCAN+rVV10 in our DFT code relaxed, mostly from a learned potential's proposal. Each element's binding energies are tied to one measured line, so the functionals' agreement on their size shows little, and it's their changes between members that test them. The runs have a frozen core, and on our test molecules r²SCAN's 2p shifts of Al, Si, P and S were on average 6 to 7% larger than all-electron PySCF's, by up to 0.6 eV, and some metals' were off by as large a share or more. A small shift whose initial- and final-state parts nearly cancel can be off by a larger one. A member with unlike atoms of an element gives the sort that its note names. Unless the quantity names an element, that atom can be of another element from one member to the next, as the one that binds comes first. Outside metals each face has its own zero, its vacuum level, so a change of binding energy between faces includes that of their potentials, and spectra wouldn't show it as it stands. Members can differ in their site and coverage, and their own records have the known errors."], "members": [{"member": "SiH4", "note": "2p3/2 of Si in SiH4, bonded to 4 H; counted from free SiH4's Si bonded to 4 H; its own record has a doubt; its sort is unchecked against measurements", "r²SCAN": -0.02, "HSE06": 0.04, "PBEsol": -0.1}, {"member": "PH3", "note": "2p3/2 of P in PH3, bonded to 3 H, and to Al of the surface; counted from free PH3's P bonded to 3 H; its own record has a doubt; its sort is unchecked against measurements", "r²SCAN": 0.19, "HSE06": 0.25, "PBEsol": 0.11}, {"member": "H2S", "note": "2p3/2 of S in H2S, bonded to 2 H, and to Al of the surface; counted from free H2S's S bonded to 2 H; its own record has a doubt; its sort is unchecked against measurements", "r²SCAN": -0.05, "HSE06": 0.03, "PBEsol": -0.14}, {"member": "HCl", "note": "2p3/2 of Cl in HCl, bonded to H, and to Al of the surface; counted from free HCl's Cl bonded to H; its own record has a doubt; its sort is unchecked against measurements", "r²SCAN": -0.72, "HSE06": -0.68, "PBEsol": -0.8}], "agreement": {"margin": 0.1, "all methods": {"on_each_member's_sign": {"agree": 2, "disagree": 0, "too_close_to_tell": 2}, "on_each_pair's_order": {"agree": 5, "disagree": 0, "too_close_to_tell": 1}}, "HSE06 against r²SCAN": {"on_each_member's_sign": {"agree": 2, "disagree": 0, "too_close_to_tell": 2}, "on_each_pair's_order": {"agree": 5, "disagree": 0, "too_close_to_tell": 1}, "mean_difference": 0.06, "mean_absolute_difference_as_percent_of_the_mean_size": 24.5, "mean_absolute_difference_in_changes_between_members_as_percent_of_their_mean_size": 4.3}, "PBEsol against r²SCAN": {"on_each_member's_sign": {"agree": 2, "disagree": 0, "too_close_to_tell": 2}, "on_each_pair's_order": {"agree": 5, "disagree": 0, "too_close_to_tell": 1}, "mean_difference": -0.0825, "mean_absolute_difference_as_percent_of_the_mean_size": 33.7, "mean_absolute_difference_in_changes_between_members_as_percent_of_their_mean_size": 1.1}}}, {"quantity": "shift from the substrate's own line, of a surface atom that the species has changed, in eV", "methods_and_checks": ["Plane-wave PAW DFT in VASP 6.6.1, as the difference of total energies with and without a core hole, corrected on a surface for the hole's periodic images. Each functional takes the same structure, which r²SCAN+rVV10 in our DFT code relaxed, mostly from a learned potential's proposal. Each element's binding energies are tied to one measured line, so the functionals' agreement on their size shows little, and it's their changes between members that test them. The runs have a frozen core, and on our test molecules r²SCAN's 2p shifts of Al, Si, P and S were on average 6 to 7% larger than all-electron PySCF's, by up to 0.6 eV, and some metals' were off by as large a share or more. A small shift whose initial- and final-state parts nearly cancel can be off by a larger one. A member with unlike atoms of an element gives the sort that its note names. Unless the quantity names an element, that atom can be of another element from one member to the next, as the one that binds comes first. Outside metals each face has its own zero, its vacuum level, so a change of binding energy between faces includes that of their potentials, and spectra wouldn't show it as it stands. Members can differ in their site and coverage, and their own records have the known errors."], "members": [{"member": "SiH4", "note": "2p3/2 of surface Al bonded to H and 3 N; its own record has a doubt; its sort is unchecked against measurements. Its polar slab has a field that, by a PBEsol test of one ending, lowers the top's lines against the substrate's own by roughly 0.55 eV, which can be most of a shift.", "r²SCAN": 0.27, "HSE06": 0.28, "PBEsol": 0.24}, {"member": "PH3", "note": "2p3/2 of surface Al bonded to 3 N, and to P of the species; its own record has a doubt; its sort is unchecked against measurements. Its polar slab has a field that, by a PBEsol test of one ending, lowers the top's lines against the substrate's own by roughly 0.55 eV, which can be most of a shift.", "r²SCAN": 0.01, "HSE06": 0.01, "PBEsol": 0.02}, {"member": "H2S", "note": "2p3/2 of surface Al bonded to 3 N, and to S of the species; its own record has a doubt; its sort is unchecked against measurements. Its polar slab has a field that, by a PBEsol test of one ending, lowers the top's lines against the substrate's own by roughly 0.55 eV, which can be most of a shift.", "r²SCAN": 0.14, "HSE06": 0.16, "PBEsol": 0.14}, {"member": "HCl", "note": "2p3/2 of surface Al bonded to 3 N, and to Cl of the species; its own record has a doubt; its sort is unchecked against measurements. Its polar slab has a field that, by a PBEsol test of one ending, lowers the top's lines against the substrate's own by roughly 0.55 eV, which can be most of a shift.", "r²SCAN": 0.44, "HSE06": 0.45, "PBEsol": 0.4}], "agreement": {"margin": 0.1, "all methods": {"on_each_member's_sign": {"agree": 3, "disagree": 0, "too_close_to_tell": 1}, "on_each_pair's_order": {"agree": 5, "disagree": 0, "too_close_to_tell": 1}}, "HSE06 against r²SCAN": {"on_each_member's_sign": {"agree": 3, "disagree": 0, "too_close_to_tell": 1}, "on_each_pair's_order": {"agree": 6, "disagree": 0}, "mean_difference": 0.01, "mean_absolute_difference_as_percent_of_the_mean_size": 4.7, "mean_absolute_difference_in_changes_between_members_as_percent_of_their_mean_size": 4.2}, "PBEsol against r²SCAN": {"on_each_member's_sign": {"agree": 3, "disagree": 0, "too_close_to_tell": 1}, "on_each_pair's_order": {"agree": 5, "disagree": 0, "too_close_to_tell": 1}, "mean_difference": -0.015, "mean_absolute_difference_as_percent_of_the_mean_size": 9.3, "mean_absolute_difference_in_changes_between_members_as_percent_of_their_mean_size": 12.7}}}]}